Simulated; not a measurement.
{"formula": "Sc2FeIn8", "space_group": "P4/mmm", "property": "magnetocrystalline anisotropy and orbital moments", "method": {"name": "r²SCAN with spin–orbit coupling, in the projected form, by second variation, summed by tetrahedra", "program": "dft", "known_error": "On 20 ferromagnetic metals in our tests, given their measured structures and orders, it had the measured easy direction for 16 and the anisotropy constant within a factor of two for 10, but another order can reverse its sign. r²SCAN has no unique form for spins that can tilt. On 60 random magnets with small cells, in the DFT code but with smearing, older PAW data and coarser k-meshes, the spin–orbit part in its multicollinear form, which we trust less, differed from the projected form's by a median of 21%, and had the other sign for 6. In the projected form, second variation came within 10% of self-consistent runs for 56 of the 58 of those that had both."}, "notes": ["In the calculated order, spins are opposed in all of the Fe–Fe pairs at 4.51 Å and in none at 6.38 Å. The real crystal's pattern can be another.", "The anisotropy is for 0 K, and includes the dipolar energy. We haven't tested the orbital moments against measurements.", "The remaining notes are on the crystal's structure and ground state.", "r²SCAN puts the magnetic metals Cr, Fe and Co too low in energy beside many of their compounds, so one that has been made can seem unstable, most of all where that element is among its competing phases.", "r²SCAN can give a metal moments that are too large, or that the real one lacks, and can choose the wrong order."], "structure": {"cell": {"a": 4.511, "c": 11.911}, "sites": [["Sc", "2g", 0, 0, 0.3125], ["Fe", "1a", 0, 0, 0], ["In", "2e", 0, 0.5, 0.5], ["In", "2h", 0.5, 0.5, 0.3108], ["In", "4i", 0, 0.5, 0.1257]], "relaxed_in": "r²SCAN", "starting_structure": "a guess, made by putting other elements into a known structure and scaling its cell"}, "values": {"anisotropy_constant_MJ_per_m3": -0.52, "anisotropy_energy_meV_per_magnetic_atom": -0.79, "easy_plane_at_right_angles_to": "c", "direction_is_clear_of_the_k_point_error": true, "orbital_moments_μB": {"spins along c": {"Fe": 0.079}, "spins along a": {"Fe": 0.085}}}, "ground_state": {"method": "r²SCAN", "program": "dft", "energy_above_hull_meV_per_atom": 33, "magnetic_order": "antiferromagnetic"}, "notes_on_the_results": {"notes": ["Spin–orbit coupling is added to the collinear state by second variation. In r²SCAN the spin moments within atomic spheres are Fe ±2.47 μB.", "The spins lie in the plane at right angles to c. Along c they cost 0.79 meV per magnetic atom more, so K = −0.52 MJ/m³, to within about 0.01 from the k-points and how they are summed.", "In meV per magnetic atom, the energy along a less that along c is made of −0.82 from spin–orbit coupling in second variation with smearing, +0.03 from removing the smearing and +0.01 from the dipolar fields between the atoms (without a sample's shape). Half the change in each element's spin–orbit energy is Sc −0.01, Fe −0.20, In −0.61. That splits what two elements cause together equally between them, and would add up to the first part if second order were exact.", "Orbital moments are means over a site's atoms, projected on orthogonalised (Löwdin) atomic orbitals, in second variation, and positive where parallel to the atom's spin.", "The dipolar part is summed over the spin density of the run without spin–orbit coupling. It leaves out each atom's field on itself, taking an atom to be all the points that lie nearest to it.", "In its projected form, r²SCAN sees the spin density only along the direction that is being tested, so a tilt of the spins away from that direction has no exchange field.", "The finest k-mesh has 576 points. The directions' energies are summed on it by tetrahedra, which have no smearing but converge more slowly with the k-mesh. The density, the spin and orbital moments and the elements' shares have a Gaussian smearing of 0.1 eV. The PAW data and the cutoff, of 561 eV, are the defaults of the DFT code."]}, "run_times": {"this_property": ["r²SCAN single point (22 atoms, 72 k-points, spin-polarised): 25 s on 8 vCPUs (Intel Xeon).", "NumPy and SciPy, dipolar sum over the spin density: 14 s on 8 vCPUs (Intel Xeon).", "r²SCAN single point with force-theorem magnetic anisotropy, continued from the converged state, 2 runs (22 atoms, 72 k-points, spin-polarised): 93 s and 4.6 min (576-point k-mesh for the non-self-consistent bands) on 8 vCPUs (Intel Xeon).", "Together these used 54 vCPU-minutes."]}}